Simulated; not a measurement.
{"formula": "Cs2TcCl6", "space_group": "Fm-3m", "property": "magnetic ordering temperature, exchange couplings and magnons", "method": {"name": "r²SCAN+rVV10 fit to collinear orders' energies, with a classical Monte Carlo", "program": "The DFT code and UppASD 6.0.2", "known_error": "On insulators in our tests, it came within a quarter of the measured ordering temperature for 8 of 17, and was mostly too high."}, "notes": ["The couplings are from the energies of collinear orders, with the relaxed crystal held. 8 runs were made, in cells of up to 36 atoms. The k-meshes have 12 to 36 points.", "The Curie–Weiss temperature is much rougher than an ordering temperature, and can have the wrong sign where couplings compete.", "A coupling's neighbours are the number of such pairs that an atom of its first site has, on average.", "With the same couplings, quantum spins S would have mean-field and Curie–Weiss temperatures (S + 1)/S times as large as these classical ones.", "The remaining notes are on the crystal's structure and ground state.", "Without a U, the gap in r²SCAN+rVV10 of a compound with moments on an open d shell can be several times too narrow.", "r²SCAN+rVV10 can choose the wrong magnetic order, or give one to a crystal that really has none."], "caution": "Some of these results are doubtful; see the notes after them.", "values": {"neel_temperature_K": null, "mean_field_temperature_K": 10, "curie_weiss_temperature_K": -31, "model_keeps_the_order": true, "magnon_bandwidth_meV": 3.6, "fastest_magnon_speed_km_per_s": 2.8, "mean_spins_with_what_they_induce_μB": {"Tc": 3.0}, "chief_couplings": [{"pair": "Tc–Tc", "distance_Å": 7.18, "neighbours": 12, "spins": "67% opposed", "J_meV": -0.67}]}, "structure": {"cell": {"a": 10.16}, "sites": [["Cs", "8c", 0.25, 0.25, 0.25], ["Tc", "4a", 0, 0, 0], ["Cl", "24e", 0.2331, 0, 0]], "relaxed_in": "r²SCAN+rVV10", "starting_structure": "a calculated one from the Materials Project"}, "ground_state": {"method": "r²SCAN+rVV10", "program": "dft", "energy_above_hull_meV_per_atom": 0, "magnetic_order": "antiferromagnetic"}, "notes_on_the_results": {"notes": ["They are fitted to E = −Σ J e·e over pairs of unit vectors, so a positive J favours parallel spins. There is 1 coupling, out to 7.2 Å, which takes in those of longer bonds. The fit misses the energies by 0.01 meV per spin, where those energies span 5.4 meV per spin.", "All of one atom's couplings add up to: Tc +2.68 meV. In such a sum each counts as positive where it favours this order. In the model, parallel spins lie 5.4 meV per spin above this order, with the structure held.", "In the model this order is stable against every small turn, so no spiral, canting or other order lies lower.", "In a classical Monte Carlo (UppASD) it orders at 3.4 K, against 10 K in mean field. In two directions or three the order has next to no stiffness against a slow twist, since its couplings are weak there, or cancel. The Monte Carlo's figure then rests on what little holds the order together, and on the shape of the sample that was simulated, so it isn't given as a value. Whether and where the real crystal orders would also depend on quantum fluctuations and on the anisotropy, which is left out.", "The magnons are from linear spin-wave theory without anisotropy. The long waves' speed in the slowest direction couldn't be settled."]}, "run_times": {"this_property": ["r²SCAN+rVV10 single point, 4 runs (18 atoms, spin-polarised): from 7 s (25 k-points) to 15 s (36 k-points) on 4 vCPUs (AMD EPYC), summing to 40 s.", "r²SCAN+rVV10 single point, 4 runs (36 atoms, spin-polarised): from 8 s (16 k-points) to 13 s (12 k-points) on 16 vCPUs (AMD EPYC), summing to 39 s.", "UppASD, classical Heisenberg Monte Carlo temperature scan with the model's ground state and spin waves (2 spins and 12 couplings per cell, supercells of some thousands of spins): 18 s on 16 vCPUs (Intel Xeon).", "Together these used 18 vCPU-minutes."]}}